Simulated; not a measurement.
{"formula": "Na4Zr2TiO4(CO3)4", "space_group": "C2/c", "property": "refractive index and optical absorption", "method": {"name": "r²SCAN by independent particles, moved to HSE06's gap, without excitons, local fields, phonons or spin–orbit coupling", "program": "dft", "known_error": "In our tests on 54 crystals with direct gaps over 1.2 eV, it missed the refractive index measured below the gap by 3% on average, while Abbe numbers were about a quarter too high, and absorption near the edge was often only half the measured."}, "notes": ["The onsets share the error of HSE06's gap. In our tests on 35 oxides of early transition metals to which it gave over 4 eV, HSE06's gap was always wider than the measured one, mostly an edge of absorption, by 1.0 eV on average.", "Coordinates of k are in the reciprocal axes of the conventional cell.", "The remaining notes are on the crystal's structure and ground state.", "In a wide-gap oxide of Ti, V, Nb, Ta, Mo or W, the gap in r²SCAN is typically 0 to 15% below the measured edge of absorption, by our tests."], "values": {"refractive_index_at_long_wavelengths": 1.78, "electronic_permittivity": 3.18, "refractive_index_at_589_nm": 1.81, "refractive_index_at_589_nm_by_polarisation": {"along b": 1.78, "at 24° from c": 1.78, "at 19° from a": 1.88}, "birefringence_at_long_wavelengths": 0.098, "birefringence_at_589_nm": 0.102, "abbe_number": 38, "onset_of_direct_absorption_at_1_per_μm_eV": 5.17, "onset_above_band_gap_eV": 0.16, "onset_of_direct_absorption_at_10_per_μm_eV": 5.39, "direct_absorption_at_589_nm_per_μm": 0, "efficiency_of_an_ideal_solar_cell_0.5_μm_thick_by_direct_absorption_percent": 0.0}, "structure": {"cell": {"a": 10.206, "b": 6.632, "c": 17.799, "beta": 94.19}, "sites": [["Na", "8f", 0.0987, 0.0459, 0.0816], ["Na", "8f", 0.1285, 0.4266, 0.5675], ["Zr", "8f", 0.1919, 0.2949, 0.2481], ["Ti", "4e", 0, 0.79, 0.25], ["C", "8f", 0.0954, 0.3228, 0.385], ["C", "8f", 0.1505, 0.1611, 0.9002], ["O", "8f", 0.0209, 0.2906, 0.3229], ["O", "8f", 0.0383, 0.2108, 0.8655], ["O", "8f", 0.0497, 0.3481, 0.4471], ["O", "8f", 0.1355, -0.0134, 0.2401], ["O", "8f", 0.1364, 0.3968, 0.7361], ["O", "8f", 0.1548, 0.073, 0.9622], ["O", "8f", 0.2204, 0.3208, 0.3739], ["O", "8f", 0.2407, 0.2989, 0.1316]], "relaxed_in": "r²SCAN", "starting_structure": "a measured one from the Crystallography Open Database"}, "ground_state": {"method": "r²SCAN", "program": "dft", "energy_above_hull_meV_per_atom": 0, "magnetic_order": "none"}, "notes_on_the_results": {"notes": ["Every transition is moved up by 1.34 eV, which makes the least direct gap 5.13 eV, as in HSE06. The band gap in HSE06 is 5.02 eV, and without phonons nothing is absorbed between the two.", "The transition across r²SCAN's least direct gap, at the zone-boundary point k = (0.5, 0.5, 0), is weak: its Kane energy 2|p|²/m is 0.01 eV, as a mean over polarisations. That is summed over the 2 transitions within about 0.03 eV of the lowest. The first transition at that point whose mean Kane energy is 1 eV or more lies 2.10 eV higher.", "Some polarisation reaches 1 per μm at 5.15 eV, and at 5.29 eV all of them do, a spread of 0.14 eV. The first polarisation lies at 23° from a and the last at 41° from c, 76° apart.", "Up to 12 eV, the mean ε₂, smoothed by 0.1 eV, has peaks of 2.1 at 5.9 eV and 4.2 at 9.9 eV."]}, "run_times": {"this_property": ["HSE06 single point with band energies (54 atoms, 9 k-points, bands at 8 k-points): 67 s on 16 vCPUs (AMD EPYC).", "r²SCAN single point with independent-particle optics (54 atoms, 30 k-points, 353 bands, k·p interpolation between the k-points): 58 s on 16 vCPUs (AMD EPYC).", "r²SCAN single point with independent-particle optics (54 atoms, 30 k-points, 1 k-point for the optics, 115 empty bands): 34 s on 16 vCPUs (AMD EPYC).", "Together these used 42 vCPU-minutes."]}}